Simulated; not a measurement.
{"formula": "V3Al2C", "space_group": "P4_132", "property": "surface energy and work function", "of": {"face": "(1 0 0)", "terminations": ["VC, with Al at 0.38 Å beneath it as cut", "Al, with V at 0.17 Å beneath it as cut"]}, "method": {"name": "r²SCAN on a slab", "program": "dft", "known_error": "In our r²SCAN tests, work functions were 0.2 eV too low on average and up to 0.7 (37 faces of 16 crystals), and five elements' mean surface energies within 21% of measurement; compounds' are untested."}, "notes": ["The surface stress is rough: in our test on one face of a metal, it went from 0.8 to 1.9 N/m with the mesh and the thickness.", "The cut breaks 34.0 V–Al (2.73 to 2.83 Å), 18.1 V–V (2.73 to 2.81 Å), 9.1 V–C (2.07 Å) and 6.8 Al–Al (2.47 Å) bonds per nm², for the two new faces together.", "The slab's two sides differ, so its energy and stress are their means, and any pair of numbers is in the order of the terminations.", "The slab is bare and stoichiometric. A learned potential (PET-OMat) chose its cut and starting positions, from which r²SCAN relaxed it, with its middle held. A reconstruction may have been missed, and no other thickness was tried."], "caution": "Some of these results are doubtful; see the notes after them.", "structure": {"cell": {"a": 6.639}, "sites": [["V", "12d", 0.125, 0.207, 0.457], ["Al", "8c", 0.0683, 0.0683, 0.0683], ["C", "4a", 0.375, 0.375, 0.375]], "relaxed_in": "r²SCAN", "starting_structure": "a guess, made by putting other elements into another crystal's structure, and relaxing or resizing it with learned potentials", "slab": {"atoms": 48, "thickness_A": 13.3, "surface_cell": {"a": 6.64, "b": 6.64, "gamma": 90.0}}}, "values": {"mean_surface_energy_J_per_m2": 2.76, "work_function_eV": [4.07, 4.27], "mean_tensile_surface_stress_averaged_over_directions_N_per_m": 1.3, "outer_atoms_move_out_from_slab_middle_A": [{"V": -0.29, "C": -0.75}, {"Al": 0.04}]}, "ground_state": {"method": "r²SCAN", "program": "dft", "energy_above_hull_meV_per_atom": 26, "magnetic_order": "none"}, "notes_on_the_results": {"notes": ["Relaxing forms new Al–C bonds of 2.16 Å.", "It moves C atoms by up to 1.0 Å, so the values are of a face that has rearranged, and may no longer end as it was cut.", "Another cut of this face gives 2.72 J/m²."]}, "run_times": {"this_property": ["The learned potential PET-OMat, first guess at the structure, which DFT may not use (24 atoms): 8 s on 4 vCPUs (Intel Xeon).", "The learned potential PET-OMat, screening and relaxations of candidate slabs, 4 runs: from 56 s (at most 112 atoms, 1 face) to 3.4 min (at most 112 atoms, 5 faces) on 16 vCPUs (AMD EPYC), summing to 9.5 min.", "r²SCAN relaxation in a fixed cell, 5 runs (cell with vacuum, 6 steps): from 79 s (72 atoms, 16 k-points) to 3.7 min (96 atoms, 16 k-points) on 16 vCPUs (Intel Xeon), summing to 11 min.", "r²SCAN single point, 9 runs: from 29 s (24 atoms, 810 k-points) to 4.6 min (96 atoms, 36 k-points, cell with vacuum) on 16 vCPUs (Intel Xeon), summing to 16 min.", "Together these used 9.8 vCPU-hours.", "These runs were for 5 cuts of its faces together."]}}